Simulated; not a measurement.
{"subject": "Segregation of Si in place of Al to the coincidence interface of RuAl(110) with Ta-terminated WC-type TaN(0001)", "series": ["Guests in place of Al at the coincidence interface of RuAl(110) with Ta-terminated WC-type TaN(0001), in which the guest changes", "Si in place of Al at the interfaces of RuAl (CsCl type), in which the other material or the faces that meet changes"], "method": "Plane-wave PAW r²SCAN, at a cutoff of 510 eV, with no spin–orbit coupling, zero-point energy or entropy. The periodic cell has 284 sites and one guest for every 1.51 nm² of the interface, 10.3 Å from its images. Its size is fixed, and its second interface, whose atoms are held, is 13.0 Å away across the RuAl. The learned potential PET-MAD proposed forms at the interface from 56 starts. r²SCAN relaxed 8 of those forms, mostly the likeliest to be lowest. The perfect crystal, in a cell of 128 sites, was searched likewise. Throughout, the perfect crystal included, the guest replaces one Al atom. It may prefer another sort of site, which isn't compared here. A guest beside a vacancy wasn't tried, and a large one may lie lower there. Nor was it tried on the sites of the TaN or inside that, where it may lie lower. Relaxations ran to 0.015 eV/Å, looser than the program's default, on 3 k-points with a Gaussian smearing of 0.25 eV. Each energy is a single point on 18 k-points, at a smearing of 0.15 eV, with a search for lower electronic states, extrapolated to no smearing. In those the program solves a few k-points and interpolates to the rest, which isn't its default, and the search's trials take a coarser mesh. The other cells' meshes are about as dense. The other methods are such single points on r²SCAN's lowest structures, scaled to their own volume of RuAl: PBEsol (480 eV, lengths × 0.9975) and RPBE (480 eV, lengths × 1.0131). Neighbours are an element's atoms up to 1.25 times as far as its nearest. A segregation energy is a form's energy less that of the guest's lowest form in the perfect crystal, so a negative one means that the interface binds it. Whether the guest would dissolve or precipitate isn't tested.", "known_errors": "In our tests on 6 cases at interfaces, twice the area moved the lowest segregation energy by 0.04 eV on average (8% of the mean size, and at most 0.11 eV), and the change in the work of separation by 0.07 eV on average (8% of the mean size, and at most 0.18 eV). Harder searches on other potentials found a form over 0.05 eV lower, in the bulk or at the interface, in none of 20 random cases, and on the faces in 4 of 20. None of those tests had a compound wire or SiO2. ", "lab_check": "Too few measurements could be compared to pass or fail our segregation energies at interfaces. Against the only one, a loosely measured enthalpy at Al's interface with Al₂O₃, r²SCAN bound the guest too weakly, by 57% of the measured size.", "clean_interface": {"method": "r²SCAN", "surface_cells_of_wire_and_partner": [6, 10], "angle_between_their_shortest_lattice_vectors_deg": 24.7, "wire_strain_percent": 0, "partner_principal_strains_percent": [1.6, -0.5], "wire_thickness_A": 13.0, "partner_thickness_A": 11.1, "wire_atoms_in_a_full_layer": 24, "wire_atoms_added_at_the_interface": 0, "wires_outer_layers": [{"atoms": 24, "spacing_from_the_partners_first_layer_A": 2.37}], "pairs_across_the_interface": {"Al-N": {"shortest_A": 3.94}, "Al-Ta": {"shortest_A": 2.65, "within_3.49_A": {"pairs_per_nm2": 17.2, "mean_A": 2.93}}, "Ru-N": {"shortest_A": 3.7}, "Ru-Ta": {"shortest_A": 2.45, "within_3.79_A": {"pairs_per_nm2": 31.8, "mean_A": 3.04}}}, "work_of_separation_J_m2": 5.07, "work_of_parting_one_layer_within_the_wire_J_m2": 4.23, "found_by": "learned potentials' searches over translations and the number of the wire's formula units, with the lowest forms relaxed in r²SCAN. The orientation and termination were chosen, and the interface was kept sharp."}, "in_the_perfect_crystal": [{"form": "in place of Al", "r²SCAN": {"site_without_the_guest": {"neighbours": "8 Ru at a mean 2.58 Å and 6 Al at a mean 2.98 Å", "Voronoi_volume_A3": 13.3}, "guest_to_neighbours_A": {"Ru": [2.52, 2.52, 2.52, 2.53, 2.53, 2.53, 2.53, 2.53], "Al": [3.02, 3.02, 3.02, 3.02, 3.02, 3.02]}, "guest_Voronoi_volume_A3": 12.7, "largest_move_of_the_host_A": 0.06, "guest_Bader_charge_e": 0.58}}], "at_the_interface": [{"form": "in place of Al, 1.5 Å from the plane", "such_places_per_nm2": 1.32, "r²SCAN": {"site_without_the_guest": {"neighbours": "6 Ru at a mean 2.55 Å, 1 Ta at a mean 2.65 Å and 4 Al at a mean 2.87 Å", "Voronoi_volume_A3": 13.7}, "guest_to_neighbours_A": {"Ru": [2.32, 2.35, 2.5, 2.51, 2.6, 2.66], "Ta": [2.59], "Al": [2.81, 2.82, 2.94, 3.01]}, "guest_Voronoi_volume_A3": 13.0, "largest_move_of_the_host_A": 0.07, "guest_Bader_charge_e": 0.42, "segregation_energy_eV": -0.23}}, {"form": "in place of Al, 1.5 Å from the plane", "such_places_per_nm2": 1.32, "r²SCAN": {"site_without_the_guest": {"neighbours": "6 Ru at a mean 2.54 Å, 1 Ta at a mean 2.66 Å and 4 Al at a mean 2.87 Å", "Voronoi_volume_A3": 13.8}, "guest_to_neighbours_A": {"Ru": [2.33, 2.34, 2.51, 2.54, 2.57, 2.58], "Ta": [2.62], "Al": [2.8, 2.82, 2.97, 2.98]}, "guest_Voronoi_volume_A3": 13.1, "largest_move_of_the_host_A": 0.08, "guest_Bader_charge_e": 0.42, "segregation_energy_eV": -0.18}}, {"form": "in place of Al, 3.4 Å from the plane", "such_places_per_nm2": 1.32, "r²SCAN": {"site_without_the_guest": {"neighbours": "8 Ru at a mean 2.61 Å and 6 Al at a mean 2.98 Å", "Voronoi_volume_A3": 13.5}, "guest_to_neighbours_A": {"Ru": [2.45, 2.5, 2.51, 2.52, 2.53, 2.53, 2.62, 2.84], "Al": [2.85, 2.96, 2.97, 2.98, 3.08, 3.2]}, "guest_Voronoi_volume_A3": 13.0, "largest_move_of_the_host_A": 0.07, "guest_Bader_charge_e": 0.53, "segregation_energy_eV": 0.23}}, {"form": "in place of Al, 3.4 Å from the plane", "such_places_per_nm2": 1.32, "r²SCAN": {"site_without_the_guest": {"neighbours": "8 Ru at a mean 2.61 Å and 6 Al at a mean 2.97 Å", "Voronoi_volume_A3": 13.5}, "guest_to_neighbours_A": {"Ru": [2.46, 2.5, 2.51, 2.52, 2.54, 2.57, 2.59, 2.78], "Al": [2.83, 2.97, 2.98, 2.99, 3.07, 3.15]}, "guest_Voronoi_volume_A3": 13.0, "largest_move_of_the_host_A": 0.07, "guest_Bader_charge_e": 0.52, "segregation_energy_eV": 0.23}}, {"form": "in place of Al, 1.3 Å from the plane (the roomiest site)", "such_places_per_nm2": 1.32, "r²SCAN": {"site_without_the_guest": {"neighbours": "6 Ru at a mean 2.59 Å, 4 Ta at a mean 3.21 Å and 4 Al at a mean 2.99 Å", "Voronoi_volume_A3": 14.7}, "guest_to_neighbours_A": {"Ru": [2.43, 2.43, 2.52, 2.54, 2.59, 2.62], "Ta": [2.87, 2.87], "Al": [2.87, 2.87, 3.14, 3.17]}, "guest_Voronoi_volume_A3": 14.0, "largest_move_of_the_host_A": 0.08, "guest_Bader_charge_e": 0.28, "segregation_energy_eV": 0.24}}, {"form": "in place of Al, 1.3 Å from the plane", "such_places_per_nm2": 1.32, "r²SCAN": {"site_without_the_guest": {"neighbours": "6 Ru at a mean 2.58 Å, 3 Ta at a mean 3.07 Å and 4 Al at a mean 2.96 Å", "Voronoi_volume_A3": 14.5}, "guest_to_neighbours_A": {"Ru": [2.46, 2.48, 2.5, 2.53, 2.53, 2.56], "Ta": [2.85, 2.87, 3.51], "Al": [2.94, 2.97, 2.99, 3.01]}, "guest_Voronoi_volume_A3": 13.9, "largest_move_of_the_host_A": 0.08, "guest_Bader_charge_e": 0.37, "segregation_energy_eV": 0.24}}, {"form": "in place of Al, 3.3 Å from the plane (the tightest site)", "such_places_per_nm2": 1.32, "r²SCAN": {"site_without_the_guest": {"neighbours": "8 Ru at a mean 2.62 Å and 6 Al at a mean 2.96 Å", "Voronoi_volume_A3": 13.5}, "guest_to_neighbours_A": {"Ru": [2.5, 2.52, 2.52, 2.52, 2.53, 2.54, 2.68, 2.7], "Al": [2.83, 2.97, 2.99, 2.99, 3.02, 3.1]}, "guest_Voronoi_volume_A3": 13.0, "largest_move_of_the_host_A": 0.07, "guest_Bader_charge_e": 0.48, "segregation_energy_eV": 0.26}}], "lowest_form": {"segregation_energy_eV": {"r²SCAN": -0.23, "PBEsol": -0.19, "RPBE": -0.23}, "agreement": "The methods agree on the sign. In r²SCAN, PBEsol and RPBE the interface binds the guest. They span 0.04 eV, or 17% of the largest."}, "cohesion": {"method": "The cell is parted between its two materials by 13 Å of vacuum, with a dipole correction, and relaxed. The change in the work of separation is the guest's energy on the faces less that in its lowest form at the interface (Rice and Wang's measure), so a positive one strengthens it and a negative one embrittles it. This is ideal brittle parting, with no plasticity, and it matters only as far as the guest gathers there. r²SCAN relaxed 4 of the potential's forms on the faces. The two materials stay joined at the cell's second interface.", "lab_check": "This sort missed its lab check, of the sign of a guest's effect on adhesion. With the guest in the lowest form that counted on either face, r²SCAN (in some cases r²SCAN+rVV10) had the right sign in 12 of 13 cases where it lowers a measured adhesion, and in 6 of 11 where it raises one (3 of 11 before we found values on oxides' faces unsound, and stopped counting them). With the guest kept on the wire's face those were 9 of 13 and 9 of 11. Most of the measurements are loose, and a bare face can be far more reactive than a real one.", "doubts": ["Some of these results are doubtful; see the notes after them."], "with_the_guest_on_the_face_of_the_wire": {"form": "in place of Al, 0.2 Å beneath the outermost plane of the face of RuAl", "r²SCAN": {"site_without_the_guest": {"neighbours": "6 Ru at a mean 2.57 Å and 4 Al at a mean 2.96 Å"}, "guest_to_neighbours_A": {"Ru": [2.45, 2.45, 2.48, 2.48, 2.5, 2.5], "Al": [2.88, 2.89, 3.04, 3.04]}, "largest_move_of_the_host_A": 0.12, "guest_Bader_charge_e": 0.44, "change_in_work_function_eV": 0.0, "segregation_energy_eV": -0.12}, "change_in_work_of_separation_eV_per_guest": {"r²SCAN": 0.1, "PBEsol": 0.14, "RPBE": 0.1}, "at_this_coverage": {"r²SCAN": {"J_m2": 0.01, "percent_of_the_clean_work": 0.2}}, "agreement": "The methods agree on the sign. In r²SCAN, PBEsol and RPBE it raises the work of separation of the interface. They span 0.04 eV, or 29% of the largest."}, "with_the_guest_on_the_face_of_the_other_material": {"form": "1.9 Å beyond the outermost plane of the face of TaN, with one Al site left empty on the other face", "r²SCAN": {"site_without_the_guest": {"neighbours": "6 Ru at a mean 2.57 Å and 4 Al at a mean 2.96 Å"}, "guest_to_neighbours_A": {"Ta": [2.57, 2.57, 2.58], "N": [3.36]}, "largest_move_of_the_host_A": 0.23, "guest_Bader_charge_e": -0.73, "change_in_work_function_eV": 0.04, "segregation_energy_eV": 2.74}, "change_in_work_of_separation_eV_per_guest": {"r²SCAN": 2.96, "PBEsol": 3.35, "RPBE": 2.8}, "at_this_coverage": {"r²SCAN": {"J_m2": 0.31, "percent_of_the_clean_work": 6.2}}, "agreement": "The methods agree on the sign. In r²SCAN, PBEsol and RPBE it raises the work of this parting, which isn't the easiest. They span 0.55 eV, or 16% of the largest."}, "notes_on_the_results": {"doubts": ["In r²SCAN, on the faces, the cell without the guest is magnetic, which may be an artefact.", "In r²SCAN, on the faces, the final single point has forces of up to 0.26 eV/Å, so the form may lie somewhat lower.", "The clean RuAl parts more easily within itself, so this isn't where the joint would break, and its own atoms may also gain by staying on the other face."]}}, "structure": {"about": "The lowest form at the interface, relaxed in r²SCAN, in Å, from the guest outwards. The interface is normal to z.", "cell": [[5.965, 8.436, 0.0], [-11.931, 8.436, 0.0], [0.605, -0.431, 24.019]], "atoms": "Si 0.00 0.00 0.00; Ru -1.44 0.03 -1.81; Ru 1.55 -0.01 -1.77; Ru 1.27 -2.12 0.42; Ru 1.44 2.00 0.49; Ta -0.22 -0.11 2.58; Ru -1.40 2.13 0.47; Ru -1.53 -2.12 0.48; Al 0.08 2.12 -1.84; Al 0.01 -2.11 -1.87; Al -2.93 0.04 0.25; Al 2.99 -0.15 0.30; Ta 2.50 1.17 2.72; Ta 0.06 2.79 2.69; Ta 2.18 -1.80 2.70; Al 0.09 0.02 -3.96; Al -2.91 -2.11 -1.83; Al -2.87 2.18 -1.82; Ta -2.68 1.54 2.67; Al 3.06 -2.09 -1.76; Al 3.00 2.12 -1.86; Ta -0.49 -3.05 2.72; Ta -2.93 -1.43 2.68; Al 0.10 4.24 0.24; Al -0.02 -4.35 0.29; N 0.74 1.28 4.14; N 0.45 -1.68 4.14; N -1.97 0.00 4.12; Ru -1.41 -2.08 -3.95; Ru -1.40 2.13 -3.94; Ru 1.57 -2.07 -3.91; Ru -4.33 0.04 -1.87; Ru 1.57 2.12 -3.94; Ru 4.27 2.06 0.43; Ru 1.55 -4.17 -1.75; Ru -1.41 -4.23 -1.83; Ru -4.28 2.19 0.49; Ru -1.35 4.25 -1.87; Ru 4.53 0.04 -1.76; Ru -4.40 -2.05 0.48; Ru 1.52 4.24 -1.87; Al -2.89 0.03 -4.00; Al 3.07 0.03 -3.94; Ru 4.64 -2.07 0.54; Al -2.84 4.29 0.03; Al -2.97 -4.21 0.02; Al 3.08 -4.14 0.25; N 3.11 -0.41 4.21; N -1.69 2.92 4.14; Ta 4.76 -0.54 2.71; Ta -0.28 -0.14 5.54; N -2.25 -2.94 4.14; Ta 2.73 4.09 2.65; Ta -2.40 4.45 2.65; Ta 1.77 -4.75 2.71; Al 0.09 -4.19 -3.95; Al -5.83 0.08 0.03; Al 0.09 4.24 -4.01; N 3.43 2.54 4.15; N 1.01 4.21 4.14; Ta -5.39 0.23 2.65; N 2.79 -3.39 4.19; Al 6.07 0.07 0.24; Ta 2.40 1.12 5.58; Ta 0.01 2.81 5.56; Ru -1.39 0.02 -6.09; Ta 2.10 -1.84 5.59; Ru -4.36 2.16 -3.92; Ru -4.38 -2.08 -3.94; N 0.13 -4.63 4.21; N -4.39 1.65 4.14; Ru 1.58 0.04 -6.08; Ta 5.16 2.42 2.70; Ta 4.45 -3.60 2.71; Ru 4.57 -2.06 -3.88; Ta 0.30 5.76 2.67; Ta -2.69 1.52 5.56; N -4.67 -1.30 4.13; Ru 4.55 2.14 -3.91; Ru -4.38 4.30 -1.83; Ta -0.58 -3.09 5.58; Al 0.09 -2.07 -6.07; Al 0.09 2.13 -6.05; Ru 4.59 -4.14 -1.77; Ta -2.97 -1.41 5.56; Al -5.86 -2.04 -1.81; Al -2.90 -4.20 -3.97; Al -5.81 2.17 -1.84; Al 3.07 -4.16 -3.89; Al -2.88 4.27 -3.95; Ru 1.65 -6.28 0.54; Ru -1.30 6.39 0.49; Al 0.08 -6.31 -1.75; Ta -5.15 3.11 2.71; Al 6.08 -2.02 -1.74; Al -2.89 -2.09 -6.05; Al -2.89 2.13 -6.04; Al 3.08 -2.05 -6.00; Al -5.87 0.05 -3.95; Al 3.07 2.14 -6.07; N 0.70 1.26 7.00; N 5.42 -2.15 4.18; Al 3.09 -6.24 -1.74; N 5.78 0.83 4.19; Al 6.05 0.06 -3.90; N 0.40 -1.69 7.01; Al -2.82 6.39 -1.84; Al -5.73 4.42 0.27; N -1.98 0.00 7.00; N -1.41 5.87 4.14; Ta 4.77 -0.59 5.60; Ta 2.70 4.08 5.55; N -4.11 4.59 4.15; Ru -7.11 2.28 0.41; Ru -4.40 0.03 -6.06; Ru 1.59 -4.16 -6.05; Ru -1.40 -4.18 -6.09; Ta -2.40 4.46 5.56; Ru -1.42 4.24 -6.06; Ru 1.59 -6.27 -3.87; Ru 4.57 0.05 -6.05; Ru -7.36 0.08 -1.83; Ru 1.59 4.24 -6.09; Ta 1.79 -4.80 5.60; Ru -1.38 6.38 -3.92; N 3.08 -0.44 7.03; Ru -4.13 6.49 0.41; Ta -5.38 0.24 5.56; Ru 7.58 0.07 -1.77; N -1.69 2.94 7.01; Ta 7.04 -2.33 2.71; Ta 5.08 2.38 5.59; Ta 7.43 0.62 2.70; N -2.28 -2.96 7.00; Ta 4.46 -3.56 5.60; N 2.43 -6.37 4.18; Ta 0.30 5.74 5.57; Ta -2.17 7.33 2.71; Ta 4.06 -6.55 2.71; N 3.39 2.53 7.01; Ta -5.09 3.19 5.59; N -7.09 0.37 4.15; Al 0.08 0.00 -8.23; N 1.01 4.22 7.00; Al -5.87 4.27 -3.93; N 2.78 -3.41 7.04; N 5.12 -5.14 4.18; N 0.10 -4.66 7.03; N -4.38 1.66 7.02; Ta -0.28 -0.14 8.44; N -4.67 -1.28 7.01; Ru -1.40 2.10 -8.17; Ru 1.62 -2.04 -8.18; Ru -4.38 4.26 -6.04; Ru -1.42 -2.09 -8.22; Ru -7.37 2.17 -3.88; Ru 4.57 -4.16 -6.02; Ru 1.56 2.13 -8.22; Al -5.88 2.16 -5.96; Al -2.96 0.01 -8.14; Ru -4.39 6.39 -3.88; Al 0.09 -6.27 -6.00; Al -5.88 -2.09 -6.04; Al -8.72 0.20 0.27; Al 6.07 -2.05 -5.99; Al 3.10 0.08 -8.21; Ta 2.39 1.12 8.45; Ta 0.01 2.81 8.44; Ta 2.08 -1.86 8.46; Ta -2.67 1.54 8.46; Ta -0.59 -3.10 8.45; Ta -2.97 -1.40 8.44; N 5.76 0.81 7.04; N 8.10 -0.92 4.18; N 5.46 -2.15 7.04; Al 0.03 4.23 -8.14; Al 0.12 -4.14 -8.21; Al -2.90 6.38 -5.96; Al 3.08 -6.27 -5.99; N -1.39 5.87 7.02; Ta 7.44 0.66 5.60; N -4.08 4.60 7.03; Ta 7.14 -2.30 5.60; Ru -4.45 2.14 -8.11; Ru -4.39 -2.12 -8.17; Ta -2.11 7.41 5.59; Ru -7.36 0.04 -6.04; Ru 4.57 -2.03 -8.12; Ta 4.15 -6.52 5.60; Ru 4.60 2.17 -8.18; Al 3.14 -4.16 -8.11; Al -2.91 4.22 -8.17; Ru 7.55 0.06 -6.02; Al -8.86 0.06 -3.93; Al -2.90 -4.21 -8.23; Ta 4.75 -0.61 8.48; Ta 2.70 4.08 8.44; N 2.47 -6.37 7.04; Ta -2.39 4.48 8.46; Ta 1.77 -4.82 8.48; N 0.72 1.29 9.83; N -7.07 0.38 7.03; N 0.41 -1.69 9.86; Ta -5.37 0.26 8.46; N -1.94 0.01 9.87; Al -5.90 0.00 -8.17; N 5.15 -5.11 7.04; Ta 5.06 2.36 8.46; Al 6.12 0.06 -8.11; Ta 4.45 -3.56 8.48; Ta 0.31 5.76 8.47; N 3.03 -0.45 9.88; Ru 1.59 -6.25 -8.12; Ta -5.08 3.20 8.47; Ru -1.47 6.36 -8.11; Al 0.12 -2.06 -10.21; N -1.65 2.96 9.88; Al -0.03 1.96 -10.27; N -2.26 -2.93 9.83; Ru -1.68 -0.08 -10.42; Ru 1.65 0.04 -10.51; Al -2.97 2.10 -10.00; N 3.39 2.53 9.86; N 1.04 4.23 9.87; N 8.14 -0.89 7.04; N 2.74 -3.44 9.89; Al 3.21 -1.91 -10.22; Al 3.10 2.16 -10.21; Al -5.86 4.30 -8.14; N 0.05 -4.67 9.88; Al -3.01 -2.26 -10.27; N -4.36 1.67 9.89; N -4.64 -1.26 9.88; Ru -7.32 2.16 -8.09; Ru -4.33 6.38 -8.09; Ru 1.84 -4.06 -10.37; Ru 1.31 4.14 -10.42; Ta 7.44 0.66 8.48; Ta -0.21 -0.09 11.33; Ta 7.14 -2.30 8.49; Ru -1.53 4.18 -10.47; Ru -1.33 -4.18 -10.51; Ru -4.51 -0.04 -10.47; Ru 4.82 0.16 -10.37; N 5.72 0.77 9.89; Ta -2.10 7.42 8.47; Ta 4.16 -6.51 8.49; N 5.44 -2.16 9.91; N -1.38 5.89 9.89; Ta 2.36 1.16 11.34; N -4.08 4.60 9.91; Ta 0.10 2.86 11.31; Ta 2.06 -1.90 11.35; Ta -2.88 -1.36 11.31; Ta -0.62 -3.06 11.34; Ta -2.64 1.56 11.38; Al -5.95 -2.11 -10.00; Al 6.10 -2.03 -9.99; Al 0.23 -6.13 -10.22; Al -5.87 2.15 -10.22; Al -8.84 0.08 -8.14; N 2.45 -6.38 9.91; Ru -4.40 4.29 -10.46; N -7.06 0.38 9.91; Ru 4.66 -4.14 -10.45; Al 3.12 -6.25 -9.99; N 5.15 -5.11 9.91; Ta 4.65 -0.64 11.36; Ta 2.77 4.12 11.33; Al -2.89 6.37 -10.22; Ta -2.33 4.46 11.35; Ta 1.67 -4.86 11.36; Ta -5.31 0.25 11.35; Ta 5.05 2.32 11.35; Ta 4.40 -3.64 11.35; Ta 0.34 5.78 11.38; Ru -7.38 0.07 -10.46; N 8.13 -0.89 9.91; Ta -5.07 3.22 11.37; Ru 7.65 0.08 -10.45; Ta 7.38 0.57 11.35; Ta 7.14 -2.31 11.41; Ta -2.08 7.44 11.37; Ta 4.16 -6.52 11.41"}, "run_times": ["relaxations with the learned potential PET-MAD, which propose the guest's sites, 3 runs (128 to 284 atoms): 74 to 289 s each on 16 vCPUs (AMD EPYC, Intel Xeon).", "r²SCAN relaxation, 2 runs (128 atoms): 128 to 171 s each on 8 vCPUs (AMD EPYC).", "r²SCAN single point, with a search for lower electronic states, in the DFT code, 3 runs (128 to 284 atoms): 37 to 447 s each on one H200.", "r²SCAN single point, with a search for lower electronic states, in the DFT code (128 atoms): 348 s on 16 vCPUs (AMD EPYC).", "PBEsol stresses of the perfect crystal, for its lattice, in the DFT code (2 atoms): 5 s on 16 vCPUs (AMD EPYC).", "PBEsol single point, with a search for lower electronic states, in the DFT code (128 atoms): 139 s on 16 vCPUs (AMD EPYC).", "PBEsol single point, with a search for lower electronic states, in the DFT code, 3 runs (128 to 284 atoms): 22 to 65 s each on one H200.", "RPBE stresses of the perfect crystal, for its lattice, in the DFT code (2 atoms): 5 s on 16 vCPUs (AMD EPYC).", "RPBE single point, with a search for lower electronic states, in the DFT code (128 atoms): 201 s on 16 vCPUs (AMD EPYC).", "RPBE single point, with a search for lower electronic states, in the DFT code, 4 runs (128 to 284 atoms): 24 to 190 s each on one H100.", "r²SCAN relaxation, 2 runs (284 atoms): 19 to 44 s each on one H200.", "r²SCAN relaxation, 9 runs (284 atoms): 526 to 2,029 s each on 16 vCPUs (AMD EPYC, Intel Xeon).", "r²SCAN single point, with a search for lower electronic states, in the DFT code, 10 runs (284 atoms): 98 to 222 s each on one H100.", "PBEsol single point, with a search for lower electronic states, in the DFT code, 3 runs (284 atoms): 56 to 76 s each on one H100.", "RPBE single point, with a search for lower electronic states, in the DFT code, 2 runs (284 atoms): 50 to 96 s each on one H200.", "r²SCAN relaxation, 5 runs (284 atoms): 37 to 40 s each on one H100."]}